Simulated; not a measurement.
{"formula": "Y6NiGe2", "space_group": "P-62m", "property": "Bader charges", "method": {"name": "r²SCAN, with Bader's analysis of the density", "program": "our DFT code", "known_error": "In our tests on over 100 crystals, our DFT code's and VASP's mean charges of an element differed by 0.01 e in the median, and by about 0.3 e at most, in perchlorates, where our DFT code's match a calculation with all the electrons."}, "notes": ["Sites are numbered by element in the order of the structure's list, and are given only where an element's atoms differ by 0.05 e or more.", "A Bader charge is not an oxidation state: in a salt it's usually smaller, and in an alloy it also counts how the atoms share the space.", "Our own script averages the atoms' charges, and gives any maximum of the density on a bond between two like atoms of a non-metal or metalloid to those atoms.", "Electrons between the atoms, as in an electride, count as an atom's unless the density has a maximum there.", "The remaining notes are on the crystal's structure and ground state.", "r²SCAN can give a metal moments that are too large, or that the real one lacks, and can choose the wrong order."], "values": {"mean_charges_e": {"Y": 1.26, "Ni": -2.79, "Ge": -2.37}, "charges_of_unlike_sites_e": {"Y1": 1.33, "Y2": 1.18}, "mean_basin_volumes_Å3": {"Y": 19.8, "Ni": 34.2, "Ge": 36.9}}, "structure": {"cell": {"a": 7.959, "c": 4.139}, "sites": [["Y", "3f", 0.4074, 0, 0], ["Y", "3g", 0.7492, 0, 0.5], ["Ni", "1a", 0, 0, 0], ["Ge", "2d", "1/3", "2/3", 0.5]], "relaxed_in": "r²SCAN", "starting_structure": "a calculated one from the Open Quantum Materials Database"}, "ground_state": {"method": "r²SCAN", "program": "our DFT code", "energy_above_hull_meV_per_atom": 69, "magnetic_order": "ferromagnetic"}, "run_times": {"this_property": ["Our DFT code, r²SCAN single point with Bader charges (9 atoms, 588 k-points, spin-polarised): 66 s on 16 vCPUs (Intel Xeon)."]}}